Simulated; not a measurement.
{"material": "amorphous Al₃₄Ti₁₃Te₅₃ oxide", "nominal_atomic_percent": {"Al": 12.01, "O": 64.66, "Te": 18.73, "Ti": 4.59}, "how_its_cells_were_made": "The learned potential PET-MAD-S 1.6 cooled 6 melts of about 100 atoms (starting temperature 2800 to 3300 K) at 62 to 73 K/ps, with its pressure corrected to DFT's, to 45% of their starting temperature, and then to 300 K in a few ps. VASP, in r²SCAN+rVV10 without spin, then relaxed each glass's atoms and volume at 0 K. Springs kept the hot anions from pairing. So fast a quench leaves more disorder than a real glass has, and the composition may really crystallise or unmix.", "cell": "Number 1 of 6. One cell's values scatter about the glass's.", "atoms_in_the_cell": {"Al": 12, "O": 66, "Te": 19, "Ti": 5}, "structure": {"method": "A learned potential's quench, last relaxed in r²SCAN+rVV10 by our DFT code.", "cubic_cell_side_angstrom": 11.27, "positions_angstrom": {"Al": [[3.77, 5.59, 9.13], [2.25, 6.14, 2.25], [1.49, 10.03, 9.36], [3.27, 9.36, 7.17], [9.63, 8.11, 1.19], [0.44, 3.83, 9.49], [10.77, 5.57, 0.93], [1.32, 6.89, 10.58], [1.74, 7.21, 7.41], [9.21, 1.27, 4.83], [6.4, 8.4, 1.14], [3.45, 6.34, 5.21]], "O": [[9.54, 7.7, 2.95], [10.54, 0.29, 4.11], [5.49, 9.28, 2.34], [4.18, 4.61, 7.69], [4.96, 2.18, 4.02], [1.69, 8.99, 7.91], [5.8, 4.69, 2.88], [4.05, 11.15, 3.68], [8.51, 10.52, 9.81], [0.04, 11.1, 9.34], [10.28, 3.78, 8.42], [5.63, 0.36, 9.03], [2.29, 7.07, 0.8], [3.56, 2.47, 6.51], [1.81, 1.22, 4.74], [6.3, 9.98, 5.35], [8.73, 6.43, 8.15], [6.18, 3.79, 6.06], [7.95, 5.67, 4.9], [8.06, 9.02, 0.87], [2.12, 5.72, 6.36], [4.44, 2.62, 1.44], [9.97, 9.24, 8.09], [3.05, 10.78, 8.95], [5.58, 8.68, 10.85], [7.92, 8.2, 6.37], [1.78, 3.85, 8.38], [0.45, 5.2, 10.64], [3.46, 4.45, 4.72], [10.2, 8.57, 5.36], [0.6, 2.35, 10.39], [3.82, 1.98, 10.12], [6.62, 6.86, 1.88], [9.33, 2.15, 6.39], [1.4, 8.69, 10.46], [0.68, 1.6, 1.88], [2.24, 6.5, 9.05], [0.85, 8.53, 3.1], [1.61, 11.07, 0.02], [0.18, 0.12, 6.8], [10.41, 3.85, 1.42], [11.1, 7.35, 0.44], [3.11, 10.73, 6.1], [6.51, 0.21, 0.41], [4.04, 4.67, 10.6], [5.24, 6.49, 5.18], [0.48, 5.81, 2.49], [3.1, 7.83, 6.29], [7.28, 4.42, 0.44], [7.09, 2.38, 1.97], [0.55, 3.43, 5.98], [2.8, 9.63, 1.85], [11.27, 6.88, 7.2], [3.0, 6.88, 3.6], [7.2, 6.67, 10.33], [5.4, 0.92, 6.37], [4.9, 6.9, 8.84], [7.58, 1.09, 4.19], [9.78, 2.74, 3.83], [7.13, 4.17, 8.9], [2.95, 4.53, 1.99], [8.46, 1.91, 10.89], [9.07, 6.23, 0.96], [8.81, 10.89, 5.92], [4.99, 9.4, 7.65], [10.72, 9.66, 1.12]], "Te": [[8.14, 9.39, 4.92], [6.64, 5.79, 6.16], [4.25, 0.13, 10.28], [8.36, 11.06, 0.3], [5.2, 2.97, 7.46], [6.31, 7.99, 9.27], [10.07, 3.86, 6.54], [3.13, 3.31, 0.27], [0.74, 10.92, 5.05], [11.05, 7.3, 3.98], [3.89, 9.24, 3.32], [6.27, 10.74, 7.2], [9.9, 11.11, 8.06], [8.38, 5.28, 9.68], [0.07, 3.14, 2.89], [0.08, 0.87, 0.13], [6.76, 2.56, 0.06], [7.61, 5.34, 2.19], [6.16, 1.03, 3.01]], "Ti": [[1.15, 8.99, 1.06], [9.72, 7.72, 7.15], [4.33, 3.86, 3.23], [3.64, 0.9, 5.22], [2.25, 3.94, 6.67]]}}, "density": {"method": "The volume that VASP's r²SCAN+rVV10 gave after the learned potential's quench.", "known_error": "It was 4% from the measured density (root mean square) in 45 oxide glasses and dense films.", "g_per_cm3": 4.69}, "thermal_conductivity": {"method": "Calculated by the harmonic theory of Allen and Feldman, in r²SCAN+rVV10 without spin, by our plane-wave PAW DFT code. That relaxed the cell's atoms again at its volume, to 0.003 eV/Å, and found its force constants by perturbation theory, at 500 eV and Γ. They were interpolated to 4×4×4 wavevectors, with the long-ranged forces of the Born charges. A mode's diffusivity sums its couplings to the others by the heat flux, and we gave that sum's delta function a Gaussian's standard deviation of 1.1 meV, which is four spacings of the lower half of the modes. The modes have Bose–Einstein statistics, and the structure is frozen at every temperature. Anharmonicity, the long free paths of sound waves, any electrons' heat and a film's interfaces are left out.", "known_error": "It usually reads low, and it failed its check on films. For about 55 bulk oxide glasses at room temperature, it gave a median 0.8 of the measured value, and 0.65 to 1.1 for eight in ten. About a quarter of those were measured as diffusivities, which we multiplied by our own heat capacities. For 19 oxide and nitride films the median was 0.8 too, but that range was 0.5 to 1.6, and it predicted the changes between one laboratory's films no better than assuming none. In–Zn and In–Ga–Zn oxides read 0.45 to 0.75, and no oxide of Hf or Zr could be checked. Other temperatures are nearly unchecked, and the cold values can be much lower still, as Si₃N₄'s was at 100 K.", "cautions": ["Some of these results are doubtful; see the notes after them."], "at_300_k_w_per_m_k": 0.693, "along_x_y_and_z_at_300_k_w_per_m_k": [0.629, 0.76, 0.69], "by_temperature_w_per_m_k": {"100 K": 0.362, "150 K": 0.49, "200 K": 0.58, "250 K": 0.645, "300 K": 0.693, "400 K": 0.754, "500 K": 0.789, "600 K": 0.81}, "notes_on_the_results": {"cautions": ["In this cell, some interpolated modes away from Γ are imaginary, and are left out."]}}, "dielectric_response": {"method": "Perturbation theory in r²SCAN+rVV10 by our DFT code, on a shifted 2×2×2 mesh, with the ions' part from the harmonic modes at Γ. One soft mode can dominate that part in a cell.", "known_error": "These weren't themselves checked against measurements. In 356 oxide cells both constants were a median 2% above those of a method in VASP, whose static constant erred by about 25% against measured oxides. That one was 1.6 to 1.8 times too high for five of nine films with much La or Zr, and only 0.4 to 0.6 of the four highest measured constants, those of Nb₂O₅, SrTa₂O₆, LaLuO₃ and a bismuth borate.", "electronic_dielectric_constant": 4.05, "static_dielectric_constant": 19.6, "mean_born_charges_e": {"Al": 3.13, "O": -2.11, "Te": 4.1, "Ti": 4.69}}, "run_times": ["r²SCAN+rVV10 relaxation, perturbation theory with a field and Allen–Feldman sums in our DFT code (102 atoms): 682 s on 16 vCPUs (AMD EPYC)."]}